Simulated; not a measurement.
{"formula": "CaYRhPd", "space_group": "P4mm", "property": "plasma frequency and Fermi velocity", "method": {"name": "r²SCAN", "program": "The DFT code and BoltzTraP2 26.3.1", "known_error": "In our tests on 28 metals, its plasma frequencies missed the measured ones by 13% in the median and were mostly too high, most of all in the magnets Fe and FeSn, at 1.7 and 2.6 times the measured."}, "notes": ["BoltzTraP2 interpolated the bands from 550 irreducible k-points. The sums over the Fermi surface are at 300 K, without spin–orbit coupling. The plasma frequency is Drude's, unscreened. All electrons are taken to have one mean free path λ, which isn't calculated. Correlations that make electrons heavier are left out."], "structure": {"cell": {"a": 3.433, "c": 7.041}, "sites": [["Ca", "1a", 0, 0, 0], ["Y", "1a", 0, 0, 0.4849], ["Rh", "1b", 0.5, 0.5, 0.2635], ["Pd", "1b", 0.5, 0.5, 0.7289]], "relaxed_in": "r²SCAN", "starting_structure": "a calculated one from the Alexandria database"}, "values": {"plasma_frequency_eV": 3.2, "rms_fermi_velocity_1e5_m_per_s": 4.95, "resistivity_times_mean_free_path_1e-16_ohm_m2": 27.0, "lowest_plasma_frequency_eV": 2.67, "highest_plasma_frequency_eV": 4.05, "resistivity_times_mean_free_path_along_best_axis_1e-16_ohm_m2": 19.0, "resistivity_times_mean_free_path_along_worst_axis_1e-16_ohm_m2": 34.1}, "ground_state": {"method": "r²SCAN", "program": "dft", "energy_above_hull_meV_per_atom": 41, "magnetic_order": "none"}, "notes_on_the_results": {"notes": ["The plasma frequency is 2.67 eV in the ab plane and 4.05 along c, with a root mean square of 3.20. On their own k-mesh, these sums have 0.33 states per eV and atom at the Fermi level.", "The resistivity times λ is 34.1 × 10⁻¹⁶ Ω m² in the ab plane and 19.0 along c, with a harmonic mean of 27.0."]}, "run_times": {"this_property": ["r²SCAN single point with band energies, 5 runs (4 atoms, 512 k-points): from 7 s (bands at 105 k-points) to 17 s (bands at 320 k-points) on 4 vCPUs (AMD EPYC), summing to 59 s.", "BoltzTraP2, band interpolation and Boltzmann transport, 3 runs (4 atoms): from 9 s (5 bands, 105 irreducible k-points) to 14 s (5 bands, 550 irreducible k-points) on 4 vCPUs (AMD EPYC), summing to 35 s.", "Together these used 6.3 vCPU-minutes."]}}